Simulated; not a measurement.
{"series": "Al(N(CH3)2)* + H* → Al* + HN(CH3)2*, on the clean faces of conductors", "what_changes": "the face", "about": "These values are gathered from the members' own records, and the series may have further members that aren't given here. A pair of members is compared in the methods that have both. The methods disagree on it if two put it in opposite orders, each by more than any stated margin, and it's otherwise too close to tell if one is within that margin. Signs are counted likewise. A percentage is null where the mean size is within the margin. Agreement between methods doesn't show that they're right.", "quantities": [{"quantity": "the reaction's energy, in eV", "methods_and_checks": ["Plane-wave PAW DFT. rev-vdW-DF2 made the structures and vibrations, from starts that learned potentials proposed, and r²SCAN+rVV10, optB88-vdW and RPBE are single points on those structures. optB88-vdW is close kin to rev-vdW-DF2, so their agreement shows little, and RPBE has no dispersion, so it binds large fragments too weakly. A star marks what is adsorbed. Each fragment is alone in its cell on a clean face, where a film that grows is crowded and rough. Energies are electronic, with no zero-point energy unless they say so. Against 9 binding energies of H, O and small molecules on Ru, Rh and Ir, derived from measurements, the mean absolute error was 0.33 eV (29% of the mean size) in rev-vdW-DF2, 0.49 (43%) in r²SCAN+rVV10, 0.33 (29%) in optB88-vdW and 0.29 (25%) in RPBE. In rev-vdW-DF2, all of them were too strong. RPBE's error is mostly that of NH₃ and two alkanes, which it binds too weakly or not at all. In rev-vdW-DF2, 7 differences between them of over 0.2 eV (0.61 on average) were 25% off, and 100% had the right sign. So rev-vdW-DF2 missed our pass mark (0.2 eV and 25%, with differences under 50% off and 85% right in sign). Trends between faces are barely tested. No measured case had a halogen, a precursor or a large ligand, or was on Mo or a compound. In all 26 whole reactions that were checked against tabulated enthalpies (of metal halides, carbonyls and RuO₄), all four methods put the way from the gaseous precursor to the film too far uphill, by a mean 1.6 to 1.9 eV a molecule (47% to 57% of the mean size). Their spread doesn't show this error, and how it's shared among the steps is unknown."], "members": [{"member": "Al₃Sc(111)", "rev-vdW-DF2": 0.07, "r²SCAN+rVV10": 0.14, "optB88-vdW": 0.1, "RPBE": 0.3}, {"member": "Al₃Ta(110)", "rev-vdW-DF2": -0.33, "r²SCAN+rVV10": -0.38, "optB88-vdW": -0.27, "RPBE": -0.52}, {"member": "Al₃Ti(110)", "rev-vdW-DF2": -0.02, "r²SCAN+rVV10": -0.06, "optB88-vdW": -0.01, "RPBE": -0.31}, {"member": "CoAl(110)", "rev-vdW-DF2": 0.98, "r²SCAN+rVV10": 1.02, "optB88-vdW": 1.0}, {"member": "D0₂₃-ZrAl₃(110)", "rev-vdW-DF2": 0.08, "r²SCAN+rVV10": 0.07, "optB88-vdW": 0.13, "RPBE": -0.11}, {"member": "IrAl(110)", "rev-vdW-DF2": 0.81, "r²SCAN+rVV10": 0.97, "optB88-vdW": 0.78, "RPBE": 1.15}, {"member": "NiAl(100)", "rev-vdW-DF2": 0.19, "r²SCAN+rVV10": 0.19, "optB88-vdW": 0.25, "RPBE": -0.02}, {"member": "NiAl(110)", "rev-vdW-DF2": 0.62, "r²SCAN+rVV10": 0.88, "optB88-vdW": 0.58, "RPBE": 0.89}, {"member": "Ni₂Al₃(10-11)", "rev-vdW-DF2": 0.13, "r²SCAN+rVV10": 0.18, "optB88-vdW": 0.21, "RPBE": -0.07}, {"member": "RhAl(110)", "rev-vdW-DF2": 0.73, "r²SCAN+rVV10": 0.88, "optB88-vdW": 0.69, "RPBE": 1.07}, {"member": "RuAl(100)", "rev-vdW-DF2": 0.54, "r²SCAN+rVV10": 0.42, "optB88-vdW": 0.63, "RPBE": 0.37}, {"member": "RuAl(110)", "rev-vdW-DF2": 0.37, "r²SCAN+rVV10": 0.48, "optB88-vdW": 0.37, "RPBE": 0.77}, {"member": "γ-TiAl(110)", "rev-vdW-DF2": 0.83, "r²SCAN+rVV10": 0.89, "optB88-vdW": 0.85, "RPBE": 0.6}, {"member": "η₂-CuAl(001)", "rev-vdW-DF2": 0.22, "r²SCAN+rVV10": 0.29, "optB88-vdW": 0.29, "RPBE": 0.04}, {"member": "θ-CuAl₂(001)", "rev-vdW-DF2": -0.12, "r²SCAN+rVV10": -0.21, "optB88-vdW": -0.02, "RPBE": -0.26}, {"member": "θ-CuAl₂(101)", "rev-vdW-DF2": 0.2, "r²SCAN+rVV10": 0.23, "optB88-vdW": 0.23, "RPBE": 0.06}]}, {"quantity": "the barrier, as the rise from the reactants to the highest of them, the top and the products, in eV"}]}